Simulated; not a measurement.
{"formula": "Ba2PdIn4Ga3", "space_group": "P-4m2", "property": "optical response and colour of a metal", "method": {"name": "r²SCAN", "program": "dft", "known_error": "In our tests on 21 metals, its reflectance near 633 nm missed the measured one by 4 percentage points in the median, but by 19 to 28 in copper, TiN and AuAl₂, and in an earlier test by 38 in VN."}, "notes": ["The spectrum is that of independent particles, without local fields or spin–orbit coupling. The free electrons' damping isn't calculated, but taken as 0.1 eV. The transitions between bands are smeared by 0.1 eV, and their lifetimes, which would smooth peaks and dips, are left out.", "A reflectance is a flat surface's at normal incidence, and the colour is that of its mirror reflection in daylight. They and ε are means over polarisations. The film is free-standing and has that mean ε, and the sunlight is AM1.5G. The sphere is far smaller than the wavelength, and a value for a range is a mean over photon energy.", "The lowest plasmon is taken as the first energy at which ε₁ rises through zero with an ε₂ under 2, or under 5 if that zero is sharp. The strongest peak of energy loss can lie far higher. Over 8 eV ε₁ often grazes zero, so the plasmon can be many eV wide, and another zero could have counted. Its energy hasn't been tested against measurement."], "structure": {"cell": {"a": 4.779, "c": 11.317}, "sites": [["Ba", "2g", 0, 0.5, 0.2423], ["Pd", "1a", 0, 0, 0], ["In", "1c", 0.5, 0.5, 0.5], ["In", "1d", 0, 0, 0.5], ["In", "2g", 0, 0.5, 0.8824], ["Ga", "1b", 0.5, 0.5, 0], ["Ga", "2g", 0, 0.5, 0.6385]], "relaxed_in": "r²SCAN", "starting_structure": "a calculated one from the Alexandria database"}, "values": {"unscreened_plasma_energy_of_free_electrons_eV": 4.01, "least_unscreened_plasma_energy_over_polarisations_eV": 3.05, "polarisation_of_plasmon_and_onset": "across c", "lowest_plasmon_eV": 11.14, "interband_onset_eV": null, "reflectance_percent": {"450 nm": 59, "550 nm": 60, "633 nm": 62, "650 nm": 62}, "permittivity_at_633_nm": {"ε1": -6.8, "ε2": 24}, "interband_ε2": {"0.5 eV": 65, "0.75 eV": 47, "1 eV": 24, "1.25 eV": 21, "1.5 eV": 27, "2 eV": 23, "3 eV": 12, "5 eV": 5.3}, "plasmonic_quality_−ε1/ε2_at_633_nm": 0.28, "colour_CIELAB": {"L*": 82, "a*": 1, "b*": 1, "C*": 1}, "sunlight_absorbed_by_an_opaque_piece_percent": 38, "daylight_through_a_10_nm_film_percent": 21, "width_of_hyperbolic_range_eV": 0.0, "absorption_of_a_small_sphere_in_water_um2_per_um3": {"400 to 700 nm": 15, "700 to 1350 nm": 5.3}, "mean_interband_ε2_from_800_to_2500_nm": 34}, "ground_state": {"method": "r²SCAN", "program": "dft", "energy_above_hull_meV_per_atom": 57, "magnetic_order": "none"}, "notes_on_the_results": {"notes": ["The free electrons' plasma energy is 4.01 eV (4.4 across c and 3.1 along c). The plasmon is given for light polarised across c, where the crystal conducts best. That polarisation's ε₁ first rises through zero at 1.23 eV, but with an ε₂ of 20 that is too damped to count as a plasmon. The lowest zero that is sharp, or has little loss, is the plasmon at 11.14 eV.", "Up to 8 eV, the mean ε₂ of the transitions between bands has a local peak of 34 at 1.6 eV. For light polarised across c, the ε₂ of the transitions between bands is already over 1 at 0.3 eV, the lowest energy that is looked at, so no onset is given. A clear window, in which it stays under 1 just above the plasmon, is looked for only where the plasmon lies under 5 eV.", "At 633 nm, depending on the polarisation, it reflects 65% across c and 56% along c, a contrast of 9 points.", "The absorption of a small sphere of it in water has no strong, clear peak between 0.5 and 5 eV, but rises to 98 μm² per μm³ by 5 eV. The sphere's plasmon needs ε₁ near −3.5 and a small ε₂.", "From 0.38 eV to 0.58 eV, ε₁ is negative for one polarisation and positive for another, and that is the widest of several such stretches. But to count as hyperbolic it has to be larger in size than ε₂ in both, and no such range is 0.05 eV wide. Within that stretch it comes nearest at 0.48 eV, where ε is −67 + 75i across c and 21 + 84i along c."]}, "run_times": {"this_property": ["r²SCAN single point with independent-particle optics (10 atoms, 256 k-points, 128-point k-mesh for the optics, 153 bands, k·p interpolation between the k-points): 1.8 min on 4 vCPUs (AMD EPYC)."]}}